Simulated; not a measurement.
{"step": "Ge–H + H in a bond of the channel → bare Ge + H₂, in a cell of charge +1", "site": "a dangling bond on Ge, backed by two Si and one Ge", "place": "1.4 Å into the Si₀.₇₅Ge₀.₂₅ from interface 1, relaxed Si₀.₇₅Ge₀.₂₅(001) under SiO₂", "stack": "SiO₂ on relaxed Si₀.₇₅Ge₀.₂₅(001)", "series": ["H that takes the H off one passivated site (at H107, a dangling bond on Ge, backed by two Si and one Ge) in a stack of SiO₂ on relaxed Si₀.₇₅Ge₀.₂₅(001), by that H", "the step X–H + H in a bond of the channel → bare X + H₂, in a cell of charge +1 (X is the site's own atom), at the dangling bonds in a stack of SiO₂ on relaxed Si₀.₇₅Ge₀.₂₅(001)", "X–H + H in a bond of the channel → bare X + H₂, in a cell of charge +1 (X is the site's own atom), at the dangling bond that H107 leaves in a stack of SiO₂ on relaxed Si₀.₇₅Ge₀.₂₅(001), and in stacks of the same bonding, by the channel's share of Ge"], "model": "The clean cell has 212 atoms and is 11.0 × 11.0 Å in the plane. It repeats 18 Å of Si₀.₇₅Ge₀.₂₅ and 12 Å of amorphous SiO₂, with no vacuum. In the plane the Si₀.₇₅Ge₀.₂₅ has r²SCAN's lattice constant (a = 5.495 Å). The alloy is ordered, but its atoms that bond to the film's anions are all Si, and those that bear H are Ge. Its band edges are those of a 16-atom cell of another order, which in r²SCAN lay within 0.06 eV (about 10% of the gap) of the mean of six random 64-atom ones. The film is one small, fully bonded network of about 2.3 g/cm³, which stands in for the glass. The channel's atoms with one, two and three bonds to O number 5, 2 and 1 at interface 1, and 4, 3 and 2 at interface 2. The cell has the bonds of a model of SiO₂ on relaxed Si₀.₅Ge₀.₅(001). That is one of 48 networks that were annealed by switching bonds under a model of springs, with four H atoms on chosen sorts of site. The learned potential PET-MAD relaxed the lowest, and r²SCAN chose among eight for a low energy, a clean gap, a small field in the channel and a usual density. The cell was aged until 47 anneals and pushes with PET-MAD proposed nothing that r²SCAN put 0.01 eV lower. r²SCAN then relaxed its atoms and its period. A real interface has many local structures, and this is only one. The alloy's order has two planes of pure Si and two of half Ge in turn, which a trend with depth will follow.", "method": "Plane-wave PAW DFT in our DFT code, with waves that fade out about a cutoff of 510 eV and end at 561, the one k-point (¼, ¼, ¼) and 0.01 eV of Gaussian smearing. A model of springs sketched routes for this step, with its possible partners and the sides from which they meet. A learned potential followed those, and proposed 4 routes. The meta-GGA r²SCAN took a single point at each one's top, and relaxed the ends of the lowest 3, with all atoms free in a fixed lattice. It ran a climbing-image nudged elastic band of five inner images on 2 of them, and the one with about the lowest top is given, with a preference for the named bonds and for low ends. The screened hybrid HSE06 then relaxed that route's ends and band again. The values in the double range-separated hybrid HISS are single points on HSE06's structures. A charge's periodic images are removed by this study's own solution of Komsa and Pasquarello's model for layered dielectrics. A band edge is the bulk's in the same functional, lined up by the potential in its layer. Every functional's start, top and end were solved with a search for lower electronic states. This is one step at one site of one model, and another mechanism can be lower. The energies have no vibrations, tunnelling or temperature.", "known_errors": "Against 10 measured activation energies of H₂'s reaction with dangling bonds and of the H's loss, with zero-point terms, HSE06 was 0.35 eV off on average (16% of their size). That missed our marks, but beat predicting no change between like cases. The others' mean misses were: HISS 0.36 eV (17%), r²SCAN 0.39 eV (18%). At the Si and Ge of a channel, its barriers counted from H₂ in the gas were on average 0.33 eV too low (21%), and its energies to free an H atom 0.48 eV too high (18%). Some of the measured barriers count from H₂ dissolved in the oxide, which could move that first error by 0.1 eV (6%) either way. Those are all in Si, SiGe, SiC or SiO₂, and no other material's, passivant's or step's energy was checked. In 162 cases drawn at random, a wider search from another seed found a top over 0.1 eV lower in r²SCAN for 11, by up to 1.05 eV (65% of its barrier). In 124 cases, VASP's r²SCAN barrier on the same structures differed by 0.01 eV on average (0.9%). A site alone was relaxed once from the clean stack's structure, with no search for lower forms. ", "notes": ["In r²SCAN another route's start, with the reactants placed otherwise, lies 0.54 eV under this one's, so the barrier from there is that much higher."], "conventions": "The reaction energy is the end's less the start's. Each is this route's own local minimum, with the reactants or the products side by side, and their lowest form can lie well under it. Atoms keep their numbers in the clean stack, but for added ones and the site's own H, which follow those, and z runs across the layers. Each near atom is given in one periodic image, so a bond may cross the cell's edge. An IAO charge is an atom's charge in our DFT code's intrinsic atomic orbitals. This thin cell's gap is wider than the bulk's, so it can hold a carrier on atoms that it would leave in a thick layer.", "bonds_in_HSE06": {"broken": ["Si92–H214", "Ge100–H213", "Ge100–H214"], "formed": ["Si92–Ge100", "H213–H214"]}, "barrier_eV": {"HSE06": 0.77, "HISS": 0.9, "r²SCAN": 0.74}, "reverse_barrier_eV": {"HSE06": 0.82, "HISS": 0.9, "r²SCAN": 0.78}, "reaction_energy_eV": {"HSE06": -0.05, "HISS": 0.0, "r²SCAN": -0.04}, "eV over the neutral dangling bond alone, H₂ in the gas and a hole at the valence edge of Si₀.₇₅Ge₀.₂₅": {"start": {"HSE06": 0.12, "HISS": -0.11, "r²SCAN": 0.35}, "top": {"HSE06": 0.88, "HISS": 0.79, "r²SCAN": 1.09}, "end": {"HSE06": 0.07, "HISS": -0.11, "r²SCAN": 0.31}}, "agreement_of_the_functionals": {"spread_of_the_barrier": "0.16 eV, or 21% of HSE06's barrier", "all_give_the_reaction_energy_one_sign": true}, "paths": {"HSE06": {"distance_along_it_angstrom": [0.0, 0.43, 0.99, 1.43, 1.9, 2.57, 3.37], "uncorrected_energy_eV": [0.0, 0.03, 0.13, 0.32, 0.77, 0.06, -0.05], "lengths_angstrom": {"Si92–Ge100": [2.84, 2.86, 2.83, 2.66, 2.48, 2.36, 2.35], "Si92–H214": [1.59, 1.58, 1.56, 1.59, 1.9, 2.54, 2.92], "Si99–H214": [3.5, 3.31, 2.96, 2.72, 2.82, 3.08, 3.14], "Ge100–H213": [1.52, 1.52, 1.52, 1.53, 1.64, 2.06, 2.25], "Ge100–H214": [1.69, 1.7, 1.73, 1.76, 1.7, 1.97, 2.12], "H213–H214": [2.32, 2.22, 2.03, 1.73, 1.18, 0.78, 0.76]}}, "r²SCAN": {"distance_along_it_angstrom": [0.0, 0.68, 1.23, 1.91, 2.67, 3.38, 4.1], "uncorrected_energy_eV": [0.0, 0.07, 0.2, 0.74, 0.05, -0.02, -0.03], "lengths_angstrom": {"Si92–Ge100": [2.84, 2.86, 2.74, 2.47, 2.35, 2.35, 2.34], "Si92–H214": [1.6, 1.57, 1.56, 1.91, 2.63, 2.93, 3.21], "Si99–H214": [3.49, 3.15, 2.78, 2.81, 3.1, 3.04, 2.96], "Ge100–H213": [1.52, 1.51, 1.52, 1.64, 2.13, 2.29, 2.56], "Ge100–H214": [1.68, 1.7, 1.76, 1.71, 2.01, 2.27, 2.71], "H213–H214": [2.32, 2.14, 1.94, 1.17, 0.77, 0.76, 0.75]}}}, "hydrogen's_vibrations_in_r²SCAN": {"moving_atoms_with_all_others_held": ["H213", "H214"], "harmonic_modes_per_cm": {"start": [364, 608, 740, 1148, 1746, 2171], "top": ["1238i", 471, 661, 814, 1484, 1776], "end": [170, 207, 296, 500, 562, 4338]}, "zero_point_energy_to_add_eV": {"barrier": {"H": -0.097, "D": -0.069}, "reverse_barrier": {"H": -0.054, "D": -0.038}, "reaction_energy": {"H": -0.044, "D": -0.031}}}, "rates": {"about": "Estimates as (kT/h) exp(−barrier/kT), with any zero-point term above, and with no entropy or tunnelling. They are for atoms that already lie as at that end, so the supply of a reactant isn't in them. A barrier under 0.15 eV has none, nor has a path with no top between its ends, or an end that is held or that lies over a dip. The isotope ratio is from the harmonic partition functions of the modes above. An error of 0.1 eV is a factor of 18 at 125 °C, and of 6 at 400 °C.", "forward at 125 °C": {"log10_per_second": {"HSE06": 4.4, "HISS": 2.8, "r²SCAN": 4.8}, "spread_in_decades": 2.0, "rate_over_that_with_D_for_every_moving_H": 2.5}, "forward at 400 °C": {"log10_per_second": {"HSE06": 8.1, "HISS": 7.1, "r²SCAN": 8.3}, "spread_in_decades": 1.2, "rate_over_that_with_D_for_every_moving_H": 1.8}, "reverse at 125 °C": {"log10_per_second": {"HSE06": 3.2, "HISS": 2.2, "r²SCAN": 3.7}, "spread_in_decades": 1.5, "rate_over_that_with_D_for_every_moving_H": 3.0}, "reverse at 400 °C": {"log10_per_second": {"HSE06": 7.4, "HISS": 6.8, "r²SCAN": 7.7}, "spread_in_decades": 0.9, "rate_over_that_with_D_for_every_moving_H": 2.4}}, "electrons_in_HSE06": {"gap of Si₀.₇₅Ge₀.₂₅, eV": 1.01, "start": {"iao_charges": {"H213": -0.01, "H214": -0.05, "Ge100": 0.22, "Si92": 0.12, "Si99": 0.58}}, "top": {"iao_charges": {"H213": 0.03, "H214": 0.14, "Ge100": 0.08, "Si92": -0.04, "Si99": 0.57}}, "end": {"iao_charges": {"H213": 0.07, "H214": 0.04, "Ge100": 0.19, "Si92": -0.04, "Si99": 0.57}, "localised orbitals over the valence edge of Si₀.₇₅Ge₀.₂₅": [{"eV": 0.88, "spin": "both", "filling": 0.0, "largest_shares": {"Ge100": 0.27, "H214": 0.05, "H213": 0.04, "Si82": 0.04}}]}}, "ends_in_HSE06": {"start": [{"atom": "H213", "bonds_angstrom": {"Ge100": 1.519}}, {"atom": "H214", "bonds_angstrom": {"Si92": 1.595, "Ge100": 1.685}, "bond_angles_degrees": [119.9]}, {"atom": "Ge100", "bonds_angstrom": {"H213": 1.519, "H214": 1.685, "Si97": 2.414, "Ge93": 2.427}, "bond_angles_degrees": [90.0, 92.8, 109.6, 114.4, 121.3, 126.2]}, {"atom": "Si92", "bonds_angstrom": {"H214": 1.595, "Si83": 2.337, "Si84": 2.367, "Si99": 2.376}, "bond_angles_degrees": [80.7, 101.0, 107.9, 112.3, 122.6, 130.9]}, {"atom": "Si99", "bonds_angstrom": {"O182": 1.652, "Si92": 2.376, "Si104": 2.394, "Ge91": 2.438}, "bond_angles_degrees": [96.0, 102.7, 106.9, 107.1, 118.8, 124.2]}], "end": [{"atom": "H213", "bonds_angstrom": {"H214": 0.763}}, {"atom": "H214", "bonds_angstrom": {"H213": 0.763}}, {"atom": "Ge100", "bonds_angstrom": {"Si92": 2.349, "Ge93": 2.422, "Si97": 2.424}, "bond_angles_degrees": [107.3, 114.5, 128.5]}, {"atom": "Si92", "bonds_angstrom": {"Ge100": 2.349, "Si84": 2.35, "Si83": 2.358, "Si99": 2.372}, "bond_angles_degrees": [86.6, 98.2, 110.5, 110.8, 111.3, 129.9]}, {"atom": "Si99", "bonds_angstrom": {"O182": 1.662, "Si92": 2.372, "Si104": 2.392, "Ge91": 2.428}, "bond_angles_degrees": [99.3, 102.1, 107.6, 107.9, 118.5, 120.8]}]}, "near_atoms_in_HSE06_angstrom": {"start": {"H214": [0.52, 0.13, -1.3], "H213": [0.52, 0.78, 0.93], "Ge100": [0.48, 1.55, -0.39], "Si92": [-0.84, -0.56, -1.76], "Si99": [-2.54, -1.18, -0.22], "O182": [-2.31, -1.3, 1.41], "O201": [2.94, -0.5, 0.94], "O156": [1.63, 0.69, 2.91], "Si97": [-1.45, 3.0, -0.42], "O195": [-1.57, 2.82, 1.24], "Si84": [0.7, -1.89, -2.98], "Si83": [-1.99, 0.94, -3.13], "Ge93": [2.4, 2.4, -1.6], "Si123": [3.09, 0.17, 2.41], "O183": [0.94, 3.53, 1.33], "O185": [0.43, -1.49, 3.65], "Si124": [0.83, -0.01, 4.15], "Si117": [-0.47, 3.61, 2.15], "Si104": [-4.27, 0.47, -0.39], "Si113": [-3.03, -2.32, 2.46], "Si79": [2.11, -0.45, -4.26], "Ge91": [-3.31, -3.13, -1.46], "Si82": [0.89, 3.74, -2.95], "O165": [-0.21, 3.17, 3.66], "O154": [-4.64, 0.92, 1.15], "O158": [-2.5, -3.79, 2.07], "O209": [-4.63, -2.37, 2.25]}, "top, those over 0.1 Å from the start": {"H214": [0.0, 0.0, 0.0], "H213": [0.47, 0.78, 0.75], "Ge100": [0.39, 1.49, -0.73], "Si92": [-0.76, -0.5, -1.67]}, "end, those over 0.1 Å from the start": {"H214": [-0.19, 0.5, 0.96], "H213": [0.47, 0.76, 1.25], "Ge100": [0.28, 1.4, -0.9]}}, "other_routes_in_r²SCAN": ["Its top lies 0.10 eV over the given one's."], "run_times": ["r²SCAN relaxation in our DFT code (212 atoms): 55 s on 16 vCPUs (AMD EPYC).", "r²SCAN single point with a search for lower states in our DFT code, 5 runs (211 to 213 atoms): 92 to 409 s each on 16 vCPUs (AMD EPYC, Intel Xeon).", "sketches of the reaction's routes from a model of springs: 4 s on 2 vCPUs (Intel Xeon).", "searches for saddles and their ends with a learned potential, and not DFT (213 atoms): 53 s on one shared H100.", "r²SCAN single point in our DFT code, 4 runs (213 atoms): 35 to 64 s each on 16 vCPUs (AMD EPYC, Intel Xeon).", "r²SCAN relaxation of a reaction's end in our DFT code, 7 runs (211 to 213 atoms): 62 to 312 s each on 16 vCPUs (AMD EPYC, AMD EPYC 9755, Intel Xeon).", "r²SCAN elastic band in our DFT code, 2 runs (213 atoms): 504 to 2,429 s each on 16 vCPUs (AMD EPYC, Intel Xeon).", "HSE06 relaxation in our DFT code (212 atoms): 258 s on 16 vCPUs (AMD EPYC).", "HSE06 single point with a search for lower states in our DFT code (212 atoms): 30 s on one H200.", "HSE06 relaxation of a reaction's end in our DFT code, 3 runs (211 to 213 atoms): 330 to 1,102 s each on 16 vCPUs (AMD EPYC, Intel Xeon).", "HSE06 elastic band in our DFT code (213 atoms): 1,518 s on 32 vCPUs (AMD EPYC).", "HSE06 single point with a search for lower states in our DFT code, 3 runs (213 atoms): 521 to 1,330 s each on 32 vCPUs (AMD EPYC, Intel Xeon).", "HSE06 single point with a search for lower states in our DFT code (211 atoms): 30 s on one H100.", "HISS single point with a search for lower states in our DFT code, 4 runs (211 to 213 atoms): 514 to 1,071 s each on 32 vCPUs (AMD EPYC, AMD EPYC 9755, Intel Xeon).", "HISS single point with a search for lower states in our DFT code (212 atoms): 56 s on one H200.", "r²SCAN displacements of hydrogen in our DFT code, 3 runs (213 atoms): 312 to 463 s each on 16 vCPUs (AMD EPYC, Intel Xeon)."]}